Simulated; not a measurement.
{"formula": "LiYOTe", "space_group": "P4/nmm", "property": "band gap", "method": {"name": "HSE06, without phonons or spin–orbit coupling, but for the values that name the coupling", "program": "dft", "known_error": "In our tests on 150 semiconductors to which it gave 1 to 4 eV, HSE06 missed the measured gap by 0.3 eV on average, and was up to about 1 eV too narrow in ionic ones."}, "notes": ["HSE06's band edges were sought on its k-mesh, at points where the ground state's bands lie at or near their edges, and where its own levels pointed to a narrower gap. So a place that symmetry doesn't fix is usually taken from those bands, and is only rough.", "The change that spin–orbit coupling makes to the gap is from HSE06 made self-consistent with it.", "In our tests on 16 gaps under 4 eV, HSE06 with the coupling was 0.2 eV narrower than measured on average, and it can be 1 eV narrower in an ionic crystal.", "Coordinates of k are in the reciprocal axes of the conventional cell."], "structure": {"origin_choice": 2, "cell": {"a": 4.038, "c": 9.525}, "sites": [["Li", "2a", 0.75, 0.25, 0], ["Y", "2c", 0.25, 0.25, 0.391], ["O", "2b", 0.75, 0.25, 0.5], ["Te", "2c", 0.25, 0.25, 0.8092]], "relaxed_in": "r²SCAN", "starting_structure": "a calculated one from the Open Quantum Materials Database"}, "values": {"band_gap_eV": 2.35, "gap_type": "indirect", "valence_top_at": "near k = (0.35, 0, 0)", "conduction_bottom_at": "M", "least_direct_gap_eV": 3.04, "least_direct_gap_at": "Γ", "band_gap_with_spin_orbit_eV": 2.24, "least_direct_gap_with_spin_orbit_eV": 2.75}, "ground_state": {"method": "r²SCAN", "program": "dft", "energy_above_hull_meV_per_atom": 45, "band_gap_eV": 2.07, "band_gap_with_spin_orbit_eV": 1.96, "magnetic_order": "none"}, "run_times": {"this_property": ["HSE06 single point with band energies, 2 runs (8 atoms, bands at 1 k-point): 9 s (32 k-points) and 11 s (64 k-points) on 16 vCPUs (Intel Xeon).", "HSE06+SOC single point with band energies (8 atoms, 32 k-points, bands at 1 k-point): 61 s on 16 vCPUs (Intel Xeon).", "Together these used 22 vCPU-minutes."]}}